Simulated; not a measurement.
{"property": "the formation energy and dipole of a step, from a vicinal face", "crystal": "fcc Ir", "terrace": "(111)", "step": "the B step (close-packed, with a triangular microfacet)", "vicinal_face": "(221)", "PBEsol_sizes_ang": {"terraces' width": 7.83, "step's period": 2.71, "step's height": 2.21}, "series": ["The B step (close-packed, with a triangular microfacet) on Ir(111), by the terraces' width", "The B step (close-packed, with a triangular microfacet) between (111) terraces, on the (221) faces of fcc crystals, by the crystal"], "method": "Plane-wave PAW DFT in VASP 6.6.1, in r²SCAN+rVV10, PBEsol, RPBE and LDA, with the dataset Ir (made for PBE), a cutoff of 400 eV and 0.3 eV of first-order Methfessel–Paxton smearing, from which the energies are extrapolated to none. In rVV10, b is 11.95. PBEsol relaxed the atoms, keeping their symmetry, until no force passed 0.005 eV/Å, with rough real-space projectors and 36 k-points in the whole zone. Each method's energy is a single point on that structure, stretched to the method's own bulk lattice, on 168 k-points in PBEsol and as dense a mesh in the others. Each slab's energy includes a small correction for the truncation of its Ewald sum. The runs have no spin. There is no spin–orbit, zero-point or thermal term. No reconstruction was tried, though some real faces and edges have one.", "definitions": "A vicinal face is a regular staircase of terraces and steps, each one layer high. The step's energy is the face's energy less that of its terraces, for each period or length of step, so it includes the steps' interaction at this spacing. The terraces' part is read from a straight line through the energies of relaxed flat slabs of 4 to 12 layers, whose single points have 1681 k-points, at as many Ir atoms for the area projected on the terrace. That fit, and the mean that gives the terrace's work function, weight the thicker slabs more. The dipole is the fall in the work function from the flat terrace's, times the face's area for each period of step and the vacuum's permittivity, and is positive with its positive end outward. Each slab was cut from the bulk crystal with a centre of inversion, so that its two faces are alike, and no atom is held. Lengths are in Å, and atoms are listed from the outermost in. Neighbours are those within 3.25 Å as cut. An atom's move and the mean change in its distances to them are from the slab as cut. Its d centre is the mean energy of its filled d states, relative to the Fermi level.", "known_errors": "This method missed our check against 13 measured step energies, some of which are free energies at high temperature. r²SCAN+rVV10's median error was 17% (PBEsol 11%, LDA 14%, RPBE 41%), within our mark of 20%, but only 61% of clearly different pairs came in the right order, where we asked for 80%. Its eight values on Cu, Ag, Pt and Pb were all within 20%, and two on TiN(100) within 31%. On Nb(110) it was five times the measured value, whose surface probably held oxygen. Its dipoles were 28% under the measured one on Cu(111), and 76% under on Pt(111). In PBEsol tests, steps' energies on Cu(111), Cu(100), Ru(0001), Mo(110) and Ir(111) stayed within ±1.5% in slabs 16 to 24 Å thick. Al's were up to 17% higher at 18 Å than at 24 Å with a denser k-mesh and wider smearing, and their dipoles were up to 3.5 times as large, or of the other sign. From 24 to 36 Å, four of Al's then stayed within ±3%, though their dipoles still moved by 10 to 28%. One on Ir(110) varied by ±9% from 18 to 30 Å, one on Pb(100) by ±10% from 18 to 24 Å, and one on Pb(111) by ±13% from 18 to 36 Å. On wide terraces of Cu and Ag, a k-mesh 1.7 times as dense each way moved them by 1 to 3%. Relaxing in each method moved those on Cu, Ru, Mo and TiN(100) by at most 0.5%. None of 13 steps found a lower structure when shaken in a cell twice as long.", "step_energy_meV_per_period": {"r²SCAN+rVV10": 655, "PBEsol": 662, "RPBE": 527, "LDA": 687}, "step_energy_meV_per_ang": {"r²SCAN+rVV10": 240.7, "PBEsol": 244.3, "RPBE": 191.9, "LDA": 254.0}, "agreement": "The methods agree on its sign, and their range is 25% of their mean.", "changes_in_PBEsol's_energy_per_period_in_numerical_checks": {"a slab about 13 Å thick in place of 18": "+7 meV (1%)", "a k-mesh about 1.25 times as coarse each way": "-3 meV (0%)", "the two flat slabs of the nearest thicknesses in place of the line through all": "+3 meV (0%)"}, "trial_with_spin": "In r²SCAN+rVV10, on the relaxation's k-mesh and begun with 1 μB on each transition-metal atom, the thinner slab kept no moment over 0.05 μB.", "vicinal_face's_surface_energy_J_per_m2": {"r²SCAN+rVV10": 3.244, "PBEsol": 3.048, "RPBE": 2.361, "LDA": 3.201}, "vicinal_face's_work_function_eV": {"r²SCAN+rVV10": 5.27, "PBEsol": 5.29, "RPBE": 5.03, "LDA": 5.52}, "step_dipole_debye_per_period": {"r²SCAN+rVV10": 0.211, "PBEsol": 0.2, "RPBE": 0.193, "LDA": 0.193}, "change_in_PBEsol's_dipole_on_the_thinner_slab": "-0.017 debye (8%)", "in_PBEsol": {"missing_neighbours_per_period_beyond_the_terraces'": 2.0, "estimate_from_the_terrace's_energy_and_square_roots_of_neighbour_counts_meV_per_period": 793, "fall_in_the_step's_energy_by_relaxation_meV_per_period": 189, "slab": {"face": "(221)", "atoms": {"Ir": 27}, "thickness_in_the_terrace's_layers": 8.1, "cell_ang": [[2.712, 0.0, 0.0], [0.0, 8.136, 0.0], [0.0, 0.0, 28.6]], "upper_face's_atoms_that_lack_neighbours": ["Ir at 1.36 4.87 22.47; 7 neighbours; moved by +0.00 -0.10 -0.14; bonds -2.4%; d centre -2.92 eV", "Ir at 0.00 2.70 21.89; 9 neighbours; moved by +0.00 -0.01 -0.08; bonds -1.4%; d centre -3.29 eV", "Ir at 1.36 0.49 21.28; 9 neighbours; moved by +0.00 +0.04 -0.06; bonds -1.1%; d centre -3.26 eV", "Ir at 0.00 6.36 20.77; 11 neighbours; moved by +0.00 +0.03 +0.08; bonds +0.1%; d centre -3.55 eV"]}}, "terrace's_surface_energy_J_per_m2": {"r²SCAN+rVV10": 2.881, "PBEsol": 2.668, "RPBE": 2.066, "LDA": 2.805}, "terrace's_work_function_eV": {"r²SCAN+rVV10": 5.63, "PBEsol": 5.63, "RPBE": 5.35, "LDA": 5.86}, "bulk_lattices_ang": {"r²SCAN+rVV10": {"a": 3.848}, "PBEsol": {"a": 3.835}, "RPBE": {"a": 3.888}, "LDA": {"a": 3.826}}, "run_times": ["r²SCAN+rVV10 fit of a bulk lattice, in VASP (1 atoms): 113 s on 16 vCPUs (AMD EPYC).", "PBEsol fit of a bulk lattice, in VASP (1 atoms): 34 s on 16 vCPUs (AMD EPYC).", "RPBE fit of a bulk lattice, in VASP (1 atoms): 33 s on 16 vCPUs (AMD EPYC).", "LDA fit of a bulk lattice, in VASP (1 atoms): 56 s on 16 vCPUs (AMD EPYC).", "PBEsol relaxation of a slab, in VASP, 11 runs (4 to 27 atoms): 45 to 435 s each on 16 vCPUs (AMD EPYC, Intel Xeon).", "r²SCAN+rVV10 single point of a slab, in VASP, 11 runs (4 to 27 atoms): 92 to 1,695 s each on 16 vCPUs (AMD EPYC, Intel Xeon).", "PBEsol single point of a slab, in VASP, 16 runs (4 to 27 atoms): 43 to 703 s each on 16 vCPUs (AMD EPYC, Intel Xeon).", "RPBE single point of a slab, in VASP, 11 runs (4 to 27 atoms): 36 to 722 s each on 16 vCPUs (AMD EPYC, Intel Xeon).", "LDA single point of a slab, in VASP, 15 runs (4 to 27 atoms): 27 to 804 s each on 16 vCPUs (AMD EPYC, Intel Xeon)."]}